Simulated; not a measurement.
{"formula": "C7H12AgNO3S", "space_group": "C2", "property": "spin–orbit splittings at the band edges", "method": {"name": "r²SCAN with spin–orbit coupling", "program": "dft", "known_error": "In our tests on 11 semiconductors with no atom heavier than tellurium, r²SCAN's split-off energies were typically 5% under the measured ones (in Carrier and Wei, arXiv:cond-mat/0403409), while its gaps are usually too narrow, and its spin splittings have had only one test against measurement (Sakano et al., arXiv:1205.3005)."}, "notes": ["The bands, and so the gap, were made self-consistent with spin–orbit coupling, with no atom moved.", "Coordinates of k are in the reciprocal axes of the conventional cell.", "The remaining notes are on the crystal's structure and ground state.", "r²SCAN+rVV10 puts Cu's and Ag's filled d levels too high, so such a compound's gap is typically 0.6 to 1.1 eV too narrow, and can close."], "caution": "The crystal's structure or ground state is in some doubt; see the notes after the results.", "values": {"r²SCAN_gap_without_the_coupling_eV": 3.59, "r²SCAN_gap_with_the_coupling_eV": 3.57, "valence_top_at": "zone-boundary point k = (1, 0, −0.5)", "conduction_bottom_at": "zone-boundary point k = (1, 0, 0)", "valence_spin_splitting_meV": 0, "valence_spin_splitting_coefficient_α_eV_Å": 0.1, "conduction_spin_splitting_meV": 0, "conduction_spin_splitting_coefficient_α_eV_Å": "under 0.05"}, "structure": {"cell": {"a": 15.913, "b": 4.738, "c": 14.056, "beta": 110.78}, "sites": [["Ag", "4c", 0.0384, -0.012, 0.4252], ["C", "4c", 0.016, 0.5915, 0.7874], ["C", "4c", 0.1635, 0.5748, 0.3374], ["C", "4c", 0.1618, 0.8829, 0.0045], ["C", "4c", 0.1899, 0.88, 0.3296], ["C", "4c", 0.1516, 0.2214, 0.6425], ["C", "4c", 0.1966, 1.0017, 0.1107], ["C", "4c", 0.2691, 0.9013, 0.2915], ["O", "4c", 0.1147, 0.0555, 0.6848], ["O", "4c", 0.1306, 0.2613, 0.5481], ["O", "4c", 0.1854, 0.254, 0.127], ["N", "4c", 0.2408, 0.8219, 0.1852], ["H", "4c", 0.0026, 0.7982, 0.8127], ["H", "4c", 0.0026, 0.4258, 0.834], ["H", "4c", 0.1039, 1.0066, 0.9592], ["H", "4c", 0.0859, 0.5828, 0.7924], ["H", "4c", 0.1336, 0.9962, 0.2759], ["H", "4c", 0.1642, 0.4508, 0.272], ["H", "4c", 0.1441, 0.6604, 0.0042], ["H", "4c", 0.2076, 0.982, 0.4038], ["H", "4c", 0.2092, 0.4767, 0.4067], ["H", "4c", 0.2132, 0.9027, -0.0301], ["H", "4c", 0.2073, 0.6202, 0.7012], ["H", "4c", 0.2413, 0.6131, 0.1687], ["S", "4c", 0.0524, 0.5354, 0.3443]], "relaxed_in": "r²SCAN+rVV10", "starting_structure": "a measured one from the Crystallography Open Database"}, "ground_state": {"method": "r²SCAN+rVV10", "program": "dft", "energy_above_hull_meV_per_atom": 154, "magnetic_order": "none"}, "notes_on_the_results": {"notes": ["Without the coupling, neither edge is a threefold level that lies clear of the other bands, so no split-off energy is given.", "Spins at the valence edge: the band's two branches lie within 1 meV of each other. Near the zone-boundary point k = (1, 0, −0.5) they part by 2αk, with a linear coefficient α of 0.10 eV Å along [0 1 0] and next to nothing across it. The spins keep mostly to one axis, along [0 1 0]. Their component along it makes up 94% of their squared length, with each direction of k weighted by its splitting squared. Rashba's pattern makes up 3% of the spins' squared length, with the same weights.", "Spins at the conduction edge: the band's two branches lie within 1 meV of each other. Near the zone-boundary point k = (1, 0, 0) they have no splitting that is linear in k, or one with a coefficient under 0.05 eV Å. The fit gives about 0.005, which is too small to be resolved here.", "The remaining notes are on the crystal's structure and ground state.", "The crystal's relaxation moved far from the starting structure.", "Its volume ends 6% smaller and its cell's c ends 9% shorter than in the measured structure from which it began. The calculation leaves out thermal and zero-point expansion."]}, "run_times": {"this_property": ["r²SCAN single point, 2 runs (50 atoms): 11 s (25 k-points) and 24 s (108 k-points) on 16 vCPUs (AMD EPYC).", "r²SCAN single point with band energies, 3 runs (50 atoms, 25 k-points): from 15 s (bands at 27 k-points) to 38 s (bands at 77 k-points) on 16 vCPUs (AMD EPYC), summing to 82 s.", "r²SCAN+SOC single point with band energies (50 atoms, 25 k-points, with a search for the band edges over many further k-points): 4.8 min on 16 vCPUs (Intel Xeon).", "Together these used 1.8 vCPU-hours."]}}